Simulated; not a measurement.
{"formula": "LiRhI4", "space_group": "C2/m", "property": "spin–orbit splittings at the band edges", "method": {"name": "r²SCAN with spin–orbit coupling", "program": "dft", "known_error": "In our tests on 11 semiconductors with no atom heavier than tellurium, r²SCAN's split-off energies were typically 5% under the measured ones (in Carrier and Wei, arXiv:cond-mat/0403409), while its gaps are usually too narrow, and its spin splittings have had only one test against measurement (Sakano et al., arXiv:1205.3005)."}, "notes": ["The bands, and so the gap, were made self-consistent with spin–orbit coupling, with no atom moved.", "The crystal has an inversion, which with time reversal keeps every level twofold, so no band's spins are split.", "Coordinates of k are in the reciprocal axes of the conventional cell."], "caution": "The crystal's structure or ground state is in some doubt; see the notes after the results.", "values": {"r²SCAN_gap_without_the_coupling_eV": 0.63, "r²SCAN_gap_with_the_coupling_eV": 0.62, "valence_top_at": "zone-boundary point k = (1, 0, 0)", "conduction_bottom_at": "near k = (0.91, 0.26, 0.23)", "valence_spin_splitting_meV": 0, "valence_spin_splitting_coefficient_α_eV_Å": 0, "conduction_spin_splitting_meV": 0, "conduction_spin_splitting_coefficient_α_eV_Å": 0}, "structure": {"cell": {"a": 12.917, "b": 3.994, "c": 7.066, "beta": 99.96}, "sites": [["Li", "2a", 0, 0, 0], ["Rh", "2d", 0, 0.5, 0.5], ["I", "4i", 0.1161, 0, 0.3905], ["I", "4i", 0.375, 0, 0.1503]], "relaxed_in": "r²SCAN+rVV10", "starting_structure": "a calculated one from the Alexandria database"}, "ground_state": {"method": "r²SCAN+rVV10", "program": "dft", "energy_above_hull_meV_per_atom": 34, "magnetic_order": "none"}, "notes_on_the_results": {"notes": ["Without the coupling, neither edge is a threefold level that lies clear of the other bands, so no split-off energy is given.", "The remaining notes are on the crystal's structure and ground state.", "In our tests on compounds of Rh, Ir, Pd, Pt or Au with oxygen or a halogen, so narrow a gap in r²SCAN+rVV10 was typically 45 to 65% narrower than HSE06's, which may itself be too wide."]}, "run_times": {"this_property": ["r²SCAN single point, 2 runs (6 atoms): 8 s (60 k-points) and 25 s (225 k-points) on 4 vCPUs (Intel Xeon).", "r²SCAN single point with band energies (6 atoms, 128 k-points, bands at 199 k-points): 9 s on 16 vCPUs (Intel Xeon).", "r²SCAN single point with band energies, 2 runs (6 atoms, 128 k-points): 15 s (bands at 45 k-points) and 19 s (bands at 15 k-points) on 4 vCPUs (Intel Xeon).", "r²SCAN+SOC single point with band energies (6 atoms, 96 k-points, with a search for the band edges over many further k-points): 15 s on 16 vCPUs (Intel Xeon).", "Together these used 11 vCPU-minutes."]}}